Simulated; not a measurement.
{"formula": "SeO2", "space_group": "Pmc2_1", "property": "band gap", "method": {"name": "HSE06, without phonons or spin–orbit coupling, but for the values that name the coupling", "program": "dft", "known_error": "In our tests on crystals other than halides to which it gave 4 to 6 eV, HSE06 missed 14 measured band gaps by 0.4 eV on average, nearly always too narrow, and 28 edges of absorption by as much, either way."}, "notes": ["HSE06's band edges were sought on its k-mesh, at points where the ground state's bands lie at or near their edges, and where its own levels pointed to a narrower gap. So a place that symmetry doesn't fix is usually taken from those bands, and is only rough.", "Coordinates of k are in the reciprocal axes of the conventional cell.", "The remaining notes are on the crystal's structure and ground state.", "A crystal with this formula and space group has been made, but this one began from another, predicted structure, and needn't have the same arrangement of atoms."], "caution": "The crystal's structure or ground state is in some doubt; see the notes after the results.", "values": {"band_gap_eV": 5.12, "gap_type": "indirect", "valence_top_at": "near k = (0.5, 0.14, 0)", "conduction_bottom_at": "near k = (0, 0.05, 0)", "least_direct_gap_eV": 5.28, "least_direct_gap_at": "near k = (0, 0.05, 0)", "band_gap_with_spin_orbit_eV": 5.11}, "structure": {"cell": {"a": 5.081, "b": 4.496, "c": 14.603}, "sites": [["Se", "2a", 0, -0.0423, 0], ["Se", "2a", 0, 0.5254, 0.2521], ["Se", "2b", 0.5, 0.0875, 0.8103], ["Se", "2b", 0.5, 0.335, 0.0629], ["O", "2a", 0, 0.1737, 0.2781], ["O", "2a", 0, 0.3976, 0.52], ["O", "2b", 0.5, -0.0574, 0.9124], ["O", "2b", 0.5, 0.5252, 0.6658], ["O", "4c", 0.249, 0.0593, 0.0831], ["O", "4c", 0.2502, 0.6367, 0.3327]], "relaxed_in": "r²SCAN+rVV10", "starting_structure": "a calculated one from the Alexandria database"}, "ground_state": {"method": "r²SCAN+rVV10", "program": "dft", "energy_above_hull_meV_per_atom": 0, "band_gap_eV": 4.07, "magnetic_order": "none"}, "notes_on_the_results": {"notes": ["The gap with spin–orbit coupling is HSE06's, less the 0.01 eV that the coupling takes from the gap in r²SCAN on this structure.", "The remaining notes are on the crystal's structure and ground state.", "The crystal's relaxation moved far from the starting structure."]}, "run_times": {"this_property": ["HSE06 single point with band energies (24 atoms, 18 k-points, bands at 9 k-points): 30 s on 16 vCPUs (AMD EPYC).", "r²SCAN single point (24 atoms, 32 k-points): 18 s on 4 vCPUs (AMD EPYC).", "r²SCAN single point (24 atoms, 120 k-points): 17 s on 16 vCPUs (AMD EPYC).", "r²SCAN single point with band energies (24 atoms, 32 k-points, bands at 59 k-points): 16 s on 16 vCPUs (AMD EPYC).", "r²SCAN single point with band energies, 2 runs (24 atoms, 32 k-points): 24 s (bands at 7 k-points) and 27 s (bands at 11 k-points) on 4 vCPUs (AMD EPYC).", "r²SCAN+SOC single point with band energies (24 atoms, 32 k-points, with a search for the band edges over many further k-points): 2.0 min on 16 vCPUs (AMD EPYC).", "Together these used 53 vCPU-minutes.", "Of these, the runs added for a study of the band edges with spin–orbit coupling (methods run: r²SCAN, r²SCAN+SOC) used 45 vCPU-minutes.", "A calculation may also rest on runs that weren't added for it."]}}